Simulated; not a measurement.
{"formula": "CaCoSi", "space_group": "P4/nmm", "property": "surface energy and work function", "of": {"face": "(0 0 1)", "termination": "Ca, with Si at 1.21 Å beneath it as cut"}, "method": {"name": "r²SCAN+rVV10 on a slab", "program": "dft", "known_error": "In our r²SCAN tests, work functions were 0.2 eV too low on average and up to 0.7 (37 faces of 16 crystals), and five elements' mean surface energies within 21% of measurement; compounds' are untested."}, "notes": ["Those differ slightly, which adds to the error of any difference between the runs, and can by itself fail a check.", "The surface stress is rough: in our test on one face of a metal, it went from 0.8 to 1.9 N/m with the mesh and the thickness.", "Layers, chains or molecules can stay where the learned potential left them, with forces under the limit, so the outer atoms' moves are unsure.", "The cut breaks no bond between nearest neighbours.", "The slab is bare and stoichiometric. A learned potential (PET-OMat) chose its cut and starting positions, from which r²SCAN+rVV10 relaxed it. A reconstruction may have been missed, and no other thickness was tried.", "The remaining notes are on the crystal's structure and ground state.", "r²SCAN puts the magnetic metals Cr, Fe and Co too low in energy beside many of their compounds, so one that has been made can seem unstable, most of all where that element is among its competing phases."], "structure": {"origin_choice": 2, "cell": {"a": 3.861, "c": 7.549}, "sites": [["Ca", "2c", 0.25, 0.25, 0.3159], ["Co", "2a", 0.75, 0.25, 0], ["Si", "2c", 0.25, 0.25, 0.845]], "relaxed_in": "r²SCAN+rVV10", "starting_structure": "a calculated one from the Materials Project", "slab": {"atoms": 12, "thickness_A": 15.1, "surface_cell": {"a": 3.86, "b": 3.86, "gamma": 90.0}}}, "values": {"surface_energy_J_per_m2": 0.54, "cleavage_energy_meV_per_A2": 67.1, "work_function_eV": 2.78, "tensile_surface_stress_averaged_over_directions_N_per_m": 0.6, "outer_atoms_move_out_from_slab_middle_A": {"Ca": 0.04}}, "ground_state": {"method": "r²SCAN+rVV10", "program": "dft", "energy_above_hull_meV_per_atom": 19, "magnetic_order": "none"}, "run_times": {"this_property": ["The learned potential PET-OMat, first guess at the structure, which DFT may not use (6 atoms): 11 s on 4 vCPUs (Intel Xeon).", "The learned potential PET-OMat, screening and relaxations of candidate slabs (at most 112 atoms, 12 faces): 2.1 min on 16 vCPUs (AMD EPYC).", "r²SCAN+rVV10 relaxation in a fixed cell (12 atoms, 100 k-points, cell with vacuum, 6 steps): 15 s on 16 vCPUs (AMD EPYC).", "r²SCAN+rVV10 single point (12 atoms, 196 k-points, cell with vacuum): 33 s on 4 vCPUs (AMD EPYC).", "r²SCAN+rVV10 single point (6 atoms, 1,764 k-points): 20 s on 4 vCPUs (AMD EPYC).", "Together these used 42 vCPU-minutes."]}}